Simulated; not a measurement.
{"formula": "Ca2InGa3Al4", "space_group": "P-4m2", "property": "optical response and colour of a metal", "method": {"name": "r²SCAN", "program": "dft", "known_error": "In our tests on 21 metals, its reflectance near 633 nm missed the measured one by 4 percentage points in the median, but by 19 to 28 in copper, TiN and AuAl₂, and in an earlier test by 38 in VN."}, "notes": ["The spectrum is that of independent particles, without local fields or spin–orbit coupling. The free electrons' damping isn't calculated, but taken as 0.1 eV. The transitions between bands are smeared by 0.1 eV, and their lifetimes, which would smooth peaks and dips, are left out.", "A reflectance is a flat surface's at normal incidence, and the colour is that of its mirror reflection in daylight. They and ε are means over polarisations. The film is free-standing and has that mean ε, and the sunlight is AM1.5G. The sphere is far smaller than the wavelength, and a value for a range is a mean over photon energy.", "The lowest plasmon is taken as the first energy at which ε₁ rises through zero with an ε₂ under 2, or under 5 if that zero is sharp. The strongest peak of energy loss can lie far higher. Over 8 eV ε₁ often grazes zero, so the plasmon can be many eV wide, and another zero could have counted. Its energy hasn't been tested against measurement."], "values": {"unscreened_plasma_energy_of_free_electrons_eV": 4.65, "least_unscreened_plasma_energy_over_polarisations_eV": 1.91, "polarisation_of_plasmon_and_onset": "across c", "lowest_plasmon_eV": 13.15, "interband_onset_eV": null, "reflectance_percent": {"450 nm": 64, "550 nm": 58, "633 nm": 59, "650 nm": 59}, "permittivity_at_633_nm": {"ε1": 5.4, "ε2": 33}, "interband_ε2": {"0.5 eV": 35, "0.75 eV": 23, "1 eV": 20, "1.25 eV": 20, "1.5 eV": 22, "2 eV": 32, "3 eV": 26, "5 eV": 4.7}, "colour_CIELAB": {"L*": 81, "a*": 2, "b*": -5, "C*": 5}, "sunlight_absorbed_by_an_opaque_piece_percent": 39, "daylight_through_a_10_nm_film_percent": 14, "width_of_hyperbolic_range_eV": 0.21, "absorption_of_a_small_sphere_in_water_um2_per_um3": {"400 to 700 nm": 8.6, "700 to 1350 nm": 4.7}, "mean_interband_ε2_from_800_to_2500_nm": 23}, "structure": {"cell": {"a": 4.385, "c": 10.954}, "sites": [["Ca", "2g", 0, 0.5, 0.2549], ["In", "1a", 0, 0, 0], ["Ga", "1b", 0.5, 0.5, 0], ["Ga", "2g", 0, 0.5, 0.6315], ["Al", "1c", 0.5, 0.5, 0.5], ["Al", "1d", 0, 0, 0.5], ["Al", "2g", 0, 0.5, 0.8572]], "relaxed_in": "r²SCAN", "starting_structure": "a calculated one from the Alexandria database"}, "ground_state": {"method": "r²SCAN", "program": "dft", "energy_above_hull_meV_per_atom": 73, "magnetic_order": "none"}, "notes_on_the_results": {"notes": ["The free electrons' plasma energy is 4.65 eV (5.5 across c and 1.9 along c). The plasmon is given for light polarised across c, where the crystal conducts best. That polarisation's ε₁ first rises through zero at 1.45 eV, but with an ε₂ of 19 that is too damped to count as a plasmon. The lowest zero that is sharp, or has little loss, is the plasmon at 13.15 eV.", "Up to 8 eV, the mean ε₂ of the transitions between bands has a local peak of 33 at 1.9 eV. For light polarised across c, the ε₂ of the transitions between bands is already over 1 at 0.3 eV, the lowest energy that is looked at, so no onset is given. A clear window, in which it stays under 1 just above the plasmon, is looked for only where the plasmon lies under 5 eV.", "At 633 nm, depending on the polarisation, it reflects 58% across c and 61% along c, a contrast of 3 points.", "Between 0.5 and 5 eV, a small sphere of it in water absorbs with its most prominent peak at 1.50 eV, where its cross-section for each volume is 6.0 μm² per μm³ and ε is 1.7 + 19i for the polarisation that absorbs most. By 5 eV that cross-section has risen further, to 76. The sphere's plasmon needs ε₁ near −3.5 and a small ε₂.", "From 0.40 eV to 0.61 eV the crystal is hyperbolic: ε₁ is negative for one polarisation and positive for another, and in both larger in size than ε₂. The loss matters least at 0.52 eV, where ε is −116 + 61i across c and 34 + 22i along c. Its lower end is set by the positive ε₁, and just beyond it ε is 20 + 21i along c. Its upper end is set by the positive ε₁, and just beyond it ε is 32 + 34i along c."]}, "run_times": {"this_property": ["r²SCAN single point with independent-particle optics (10 atoms, 294 k-points, 147-point k-mesh for the optics, 115 bands, k·p interpolation between the k-points): 79 s on 4 vCPUs (Intel Xeon)."]}}